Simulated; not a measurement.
{"formula": "RbSrTiBr6", "space_group": "Cc", "property": "Bader charges", "method": {"name": "r²SCAN+U+rVV10 (U = 1.4 eV on Ti), with Bader's analysis of the density", "program": "our DFT code", "known_error": "In our tests on over 100 crystals, our DFT code's and VASP's mean charges of an element differed by 0.01 e in the median, and by about 0.3 e at most, in perchlorates, where our DFT code's match a calculation with all the electrons."}, "notes": ["A Bader charge is not an oxidation state: in a salt it's usually smaller, and in an alloy it also counts how the atoms share the space.", "Our own script averages the atoms' charges, and gives any maximum of the density on a bond between two like atoms of a non-metal or metalloid to those atoms.", "The remaining notes are on the crystal's structure and ground state.", "In our tests on five chlorides and bromides, the gap in r²SCAN with a U was up to 1.5 eV too narrow.", "r²SCAN+U+rVV10 can choose the wrong magnetic order, or give one to a crystal that really has none.", "A U can give moments to a compound with one d electron that really has none, as it does the metal SrVO₃, and VO₂, whose ions really pair.", "With a U, an order of the d orbitals can distort a crystal far more than it really does."], "caution": "The crystal's structure or ground state is in some doubt; see the notes after the results.", "structure": {"cell": {"a": 7.247, "b": 12.765, "c": 12.229, "beta": 90.4}, "sites": [["Rb", "4a", 0, 0.0004, 0], ["Sr", "4a", 0.003, 0.3346, 0.3039], ["Ti", "4a", 0.004, 0.3326, 0.8573], ["Br", "4a", 0.086, 0.1648, 0.7431], ["Br", "4a", 0.2023, 0.4569, 0.7397], ["Br", "4a", 0.2061, 0.129, 0.2417], ["Br", "4a", 0.2728, 0.2774, 0.9835], ["Br", "4a", 0.2862, 0.2717, 0.4851], ["Br", "4a", 0.4521, 0.004, 0.482]], "relaxed_in": "r²SCAN+U+rVV10 (U = 1.4 eV on Ti)", "starting_structure": "a calculated one from the Alexandria database"}, "values": {"mean_charges_e": {"Rb": 0.86, "Sr": 1.62, "Ti": 1.81, "Br": -0.71}, "mean_basin_volumes_Å3": {"Rb": 27.6, "Sr": 21.4, "Ti": 10.4, "Br": 37.2}}, "ground_state": {"method": "r²SCAN+U+rVV10", "program": "our DFT code", "energy_above_hull_meV_per_atom": 43, "magnetic_order": "ferromagnetic", "kind_of_order_is_decided_in_this_method": false}, "notes_on_the_results": {"notes": ["The remaining notes are on the crystal's structure and ground state.", "The crystal's relaxation moved far from the starting structure.", "The crystal's relaxation began in space group P-31c with 18 atoms in the primitive cell, and didn't keep that symmetry.", "The magnetic order is undecided, since the lowest states are too close to rank with confidence. The spins lie 7.2 Å or more apart and hardly couple, so they would be paramagnetic at all but the lowest temperatures.", "The gap depends on the order: in r²SCAN+U+rVV10 and on the same k-points, another state, with opposed spins and no net moment, has a gap that is 0.07 eV wider."]}, "run_times": {"this_property": ["Our DFT code, r²SCAN+U+rVV10 single point with Bader charges (18 atoms, 80 k-points, spin-polarised): 2.0 min on 16 vCPUs (Intel Xeon)."]}}